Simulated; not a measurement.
{"property": "capture of carriers at a defect's level", "host": "monoclinic HfO₂", "formula": "HfO2", "space_group": "P2_1/c", "defect": "N on a site of O next to an interstitial F", "symbol": "N_O–F_i", "level": "(-1/-2)", "lies_on": "site 2 of O's 2 kinds (3 Hf at a mean 2.08 Å in the crystal)", "method": "Every value is calculated by DFT, and not measured, in our plane-wave PAW DFT code. Each is under its method's name: the screened hybrid HSE06; DD-r²SCAN, which is r²SCAN with a share of 1/ε∞ = 0.22 of unscreened exact exchange; the middle-range hybrid HISS; or plain r²SCAN, whose gap is too narrow. The cell has 144 sites, on r²SCAN's lattice, with one mean-value k-point and smooth cutoffs centred on 510 eV (HSE06 and HISS) and 570 eV (DD-r²SCAN and r²SCAN). Each charge's start came from a search of many sites, shapes and spins in r²SCAN and HSE06, on an earlier build. HSE06 relaxed those starts. To find two states that a downhill path joins, one charge's structure is then given the other charge and relaxed. Each method relaxed both states at those spins, and followed each along the line through the minima, with closed shells kept unpolarised. Lower electronic states were searched for at both minima's structures, and not at the other points. The points take a looser SCF tolerance than the default, which moved a test's energy by under 0.2 meV. Where the carrier leaves its orbital on the defect, the difference of the two curves is extended as a straight line. Levels have Kumagai and Oba's correction (Phys. Rev. B 89, 195205), and count from that method's own band edges. The ions beyond the cell are added, as a second vibration that a point charge displaces, to the relaxation energies, Huang–Rhys factors, light, barriers and cross-sections. Cross-sections follow Alkauskas, Yan and Van de Walle (Phys. Rev. B 90, 075202), on each method's anharmonic curves. All take HSE06's electron–phonon coupling with the bands within 26 meV of the edge, uncorrected for the cell's charge, and a point charge's Sommerfeld factor at HSE06's harmonic mean mass. That analysis is by our own code. There is no spin–orbit coupling, dispersion term, vibrational entropy or narrowing of the gap by vibrations.", "lab_check": {"result": "This kind missed most of the marks that were set before it was compared with measurements. Only its levels passed. The figures are HSE06's, mostly for Si, Ge and GaN, and no gate oxide or silicon nitride was checked.", "levels": "Passed in HSE06 and DD-r²SCAN, and missed in the other two. 55 of 57 were found, and missed by 0.13 eV on average (10% of the gap), and by up to 0.67. DD-r²SCAN's missed by 0.13, HISS's by 0.18 and r²SCAN's by 0.28. Differences within a host missed by 0.14 eV, which is 90% of their mean size, though those over 0.2 eV had the right sign in 93% of pairs. The only three in oxides (Ga₂O₃ and ZnO) were all about 0.4 eV too shallow (34 to 71% of their depth). HSE06's gaps of GaN and AlN are 8% too narrow, and the other hybrids' 5 to 16% too wide. Oxides' gaps may be further off.", "relaxation_energies": "Missed. 20 were too large by 0.17 eV on average (53% of the measured mean), as an offset and not a factor, and the other hybrids' were larger still. In GaN about 0.07 eV of that comes from how the measured ones are defined. Changes within a host were good to 28%, and those over 0.1 eV had the right sign in 96% of pairs. Ten phonon energies were 37% too low, largely as they leave out the ions beyond the cell.", "light": "Missed. All 16 energies were too low, by 0.45 eV on average (17%; DD-r²SCAN's missed by 12% and HISS's by 11%) and by up to 1.3 in ZnO, though changes over 0.2 eV within a host all had the right sign. Ten widths in GaN were within 11% on average, but their order was unreliable.", "cross_sections": "Missed badly. 30 of 44 got a value. The 16 that release under three times their relaxation energy were off by a median factor of 10, and by up to 10⁵. The other 14 were off by a median factor of about 6,000, and by up to 10¹⁰ or more, nearly all too low, as were all 7 at attractive centres.", "barriers": "Missed. The cross-sections' own had a value for only 11, which missed by 0.02 eV on average, or as much as their size. Of the 16 classical barriers on the curves, 8 were under 0.1 eV, and the rest were 0.12 to 2.3 eV. So a high barrier or a small cross-section here doesn't show that the real capture is slow."}, "known_error": "A random sample, of 69 levels of 25 defects, was repeated in HSE06 in a cell about twice as large, at one k-point. In gaps over 2 eV the levels moved by 0.3% of the gap on average, the relaxation energies by 1.5% of their mean and the barriers by 5% of theirs. In narrower gaps those were 1.3%, 7% and 27%, the last mostly in a few cases. Cross-sections typically moved under twofold, but at worst by over 10⁵ (in Ge). By the later, fuller set of those repeats, about one in nine distances between the minima, and one in seven Huang–Rhys factors, moved by 10% or more. Searching 26 crossings in all coordinates changed their barriers by about 20% of their mean, and lowered 5 by over 0.1 eV. In a small cell, VASP's HSE06 repeated 172 sums of the two relaxation energies to 0.3% of their mean in the wider gaps, and to 0.5% in the narrower. In one more it ended in another electronic state, and was 55% higher. A barrier that rests on an extended curve is rough. Searching 61 defects again, with three times the random moves, found a lower state at 7 of their 183 stable charges (4%).", "definitions": "Q is the mass-weighted distance along the straight line from the higher charge's minimum (x = 0) to the lower's (x = 1). A charge's relaxation energy is its energy at the other's structure above its own minimum. Its phonon energy is from the cell's curvature along Q about that minimum, and its Huang–Rhys factor counts the phonons in its relaxation. A barrier on the curves is the least classical energy at which the two states meet, with the carrier at its band's edge. Tunnelling or a crossing off the line can make a real activation energy far lower, and a repulsive centre's field adds to it. Marcus's is (released − λ)²/4λ, for the mean relaxation energy λ, where the two are within twofold. A capture is inverted if it releases more than the final charge's relaxation energy. Light's energies are vertical ones, between the level and that band's edge. They're given where they lie in the gap and both charges keep the carrier on the defect, and don't show that it glows. A width is at half height, for a Gaussian. It takes one vibration along the line for all those in the cell, and so is narrower than they would give wherever soft and stiff ones both take part. A cross-section is for direct capture by many phonons alone, into one final structure, and is the coefficient over √(3kT/m), with the density-of-states mass. It leaves out capture through excited or hydrogen-like states, other vibrations, Auger capture and light, so a real one can be far larger. The carrier is taken to be in its band, though many oxides trap holes by themselves. A host's atom between the sites, with an empty site beside it, has sometimes just swung aside by about 1 Å, with its bonds whole. A small v is a vacancy.", "notes_with_values_in_HSE06_unless_they_name_another_method": ["In this host HSE06 traps a hole with no defect, about 0.11 eV from its band's edge. So a defect binds one only by as much as its level is deeper than that.", "Some of these results are doubtful; see the notes after them."], "band_gap_eV": {"HSE06": 5.72, "DD-r²SCAN": 6.58, "HISS": 6.58, "r²SCAN": 4.59}, "level_above_valence_band_eV": {"HSE06": 3.03, "DD-r²SCAN": 3.59, "HISS": 3.75, "r²SCAN": 2.3}, "distance_between_the_minima_u½Å": {"HSE06": 3.93, "DD-r²SCAN": 3.91, "HISS": 3.99, "r²SCAN": 3.73}, "longest_move_of_an_atom_Å": {"HSE06": 0.25, "DD-r²SCAN": 0.23, "HISS": 0.24, "r²SCAN": 0.24}, "part_of_each_relaxation_energy_from_ions_beyond_the_cell_eV": 0.28, "states": [{"charge": -1, "net_spin_μB": 1, "structure_in_HSE06": "One F lies between the sites, with 1 N at 2.15 Å, 3 Hf at 2.20 to 2.57 Å and 6 O at 2.35 to 2.74 Å. One N lies 0.62 Å from a 3-fold site of O, with 3 Hf at 2.10 to 2.16 Å, 1 F at 2.15 Å and 5 O at 2.44 to 2.71 Å. Those two atoms are 2.15 Å apart.", "relaxation_energy_eV": {"HSE06": 1.43, "DD-r²SCAN": 1.47, "HISS": 1.54, "r²SCAN": 1.31}, "phonon_energy_meV": {"HSE06": 25, "DD-r²SCAN": 26, "HISS": 26, "r²SCAN": 26}, "Huang_Rhys_factor": {"HSE06": 48.0, "DD-r²SCAN": 49.0, "HISS": 52.0, "r²SCAN": 44.0}}, {"charge": -2, "net_spin_μB": 0, "structure_in_HSE06": "One F lies between the sites, with 3 Hf at 2.14 to 2.44 Å, 5 O at 2.32 to 2.59 Å and 1 N at 2.36 Å. One N lies 0.76 Å from a 3-fold site of O, with 4 Hf at 2.02 to 2.88 Å, 1 F at 2.36 Å and 1 O at 2.52 Å. Those two atoms are 2.36 Å apart.", "relaxation_energy_eV": {"HSE06": 1.42, "DD-r²SCAN": 1.45, "HISS": 1.51, "r²SCAN": 1.33}, "phonon_energy_meV": {"HSE06": 25, "DD-r²SCAN": 26, "HISS": 26, "r²SCAN": 25}, "Huang_Rhys_factor": {"HSE06": 49.0, "DD-r²SCAN": 49.0, "HISS": 51.0, "r²SCAN": 44.0}}], "electron_capture": {"reaction": "N_O–F_i(-1) + e⁻ → N_O–F_i(-2)", "centre": "repulsive", "energy_released_eV": {"HSE06": 2.69, "DD-r²SCAN": 2.99, "HISS": 2.83, "r²SCAN": 2.29}, "Marcus's_barrier_eV": {"HSE06": 0.28, "DD-r²SCAN": 0.4, "HISS": 0.28, "r²SCAN": 0.18}, "emitted_light_eV": {"HSE06": 1.27, "DD-r²SCAN": 1.54, "HISS": 1.32, "r²SCAN": 0.96}, "its_width_at_0_K_eV": {"HSE06": 0.53, "DD-r²SCAN": 0.53, "HISS": 0.54, "r²SCAN": 0.52}, "absorbed_light_that_frees_the_carrier_eV": {"HSE06": 4.12, "DD-r²SCAN": 4.47, "HISS": 4.37, "r²SCAN": 3.6}, "direct_multiphonon_cross_section_at_300_K_cm²": {"HSE06": 2.4e-21, "DD-r²SCAN": 8.8e-23, "HISS": 2.2e-21, "r²SCAN": 5.4e-20}, "its_range_among_the_hybrids_in_decades": 1.4, "in_HSE06": {"coupling_eV_per_u½Å": 0.0051, "coupling_taken_at": "N_O–F_i(-2)", "Sommerfeld_factor_at_300_K": 0.009, "coefficient_at_300_K_cm³_per_s": 2.2e-14, "cross_section_cm²": {"150 K": 6.4e-23, "450 K": 2.5e-20}, "its_activation_energy_near_300_K_eV": 0.15}}, "hole_capture": {"reaction": "N_O–F_i(-2) + h⁺ → N_O–F_i(-1)", "centre": "attractive", "energy_released_eV": {"HSE06": 3.03, "DD-r²SCAN": 3.59, "HISS": 3.75, "r²SCAN": 2.3}, "barrier_rests_on_an_extended_curve_in": "HSE06, DD-r²SCAN and HISS", "Marcus's_barrier_eV": {"HSE06": 0.45, "DD-r²SCAN": 0.77, "HISS": 0.81, "r²SCAN": 0.18}, "emitted_light_eV": {"HSE06": 1.6, "DD-r²SCAN": 2.11, "HISS": 2.21, "r²SCAN": 0.99}, "its_width_at_0_K_eV": {"HSE06": 0.53, "DD-r²SCAN": 0.54, "HISS": 0.55, "r²SCAN": 0.51}, "absorbed_light_that_frees_the_carrier_eV": {"HSE06": 4.45, "DD-r²SCAN": 5.04, "HISS": 5.26, "r²SCAN": 3.62}, "doubts_on_the_cross_section": "An attractive centre often captures much faster through its hydrogen-like states.", "direct_multiphonon_cross_section_at_300_K_cm²": {"HSE06": 4e-20, "DD-r²SCAN": 1.6e-23, "HISS": 8.3e-24, "r²SCAN": 4.2e-17}, "its_range_among_the_hybrids_in_decades": 3.7, "in_HSE06": {"coupling_eV_per_u½Å": 0.0028, "coupling_taken_at": "N_O–F_i(-1)", "Sommerfeld_factor_at_300_K": 30.0, "coefficient_at_300_K_cm³_per_s": 2.7e-13, "cross_section_cm²": {"150 K": 3.8e-21, "450 K": 3.4e-19}, "its_activation_energy_near_300_K_eV": 0.12}}, "agreement_between_methods": {"the_level_lies": {"in the gap's upper half": "HSE06, DD-r²SCAN, HISS and r²SCAN"}, "the_lower_barrier_on_the_curves_is": {"the electron's": "HSE06, DD-r²SCAN and HISS", "neither, within 0.05 eV or both too high": "r²SCAN"}, "the_electron's_capture_is": {"inverted": "HSE06, DD-r²SCAN, HISS and r²SCAN"}, "the_hole's_capture_is": {"inverted": "HSE06, DD-r²SCAN, HISS and r²SCAN"}, "range_of_λ_among_the_hybrids_as_percent_of_its_mean": 7}, "atoms_in_HSE06": {"orbital_that_takes_the_carrier": "By Löwdin's projections at x = 0.5 and one k-point, which can make like atoms differ, it has 62% on N1 (mostly p), 6% on O3 (mostly p) and 6% on F1 (mostly p), and 1% on the half of the atoms that is furthest from the defect.", "bonds_and_near_distances_that_change_most_Å_from_-1_to_-2": ["Hf5–N1 3.125 → 2.881", "Hf2–O9 2.327 → 2.475", "Hf2–F1 2.572 → 2.436", "Hf1–O11 2.288 → 2.423", "Hf2–O10 2.164 → 2.274", "Hf3–N1 2.155 → 2.062"], "columns": "atom | place at x = 0, in Å from the defect's middle | move to x = 1, in Å | moments at x = 0 and 1, in μB | Bader charges likewise", "nearest_atoms": ["N1 | 0.47 0.54 -0.80 | 0.03 0.09 -0.10 | 0.69 0.00 | -1.25 -1.68", "F1 | -0.47 -0.54 0.80 | 0.09 -0.05 0.12 | 0.08 0.00 | -0.79 -0.82", "Hf1 | -0.95 1.61 0.32 | 0.08 -0.06 -0.06 | 0.03 0.00 | 2.74 2.69", "Hf2 | 1.86 -0.95 -0.21 | -0.11 0.10 -0.02 | 0.03 0.00 | 2.73 2.70", "Hf3 | -0.56 -0.49 -2.39 | 0.05 0.07 0.03 | 0.02 0.00 | 2.72 2.68", "Hf4 | -1.38 -0.53 2.81 | 0.01 0.00 0.01 | 0.01 0.00 | 2.79 2.78", "O1 | -0.35 1.22 2.36 | 0.00 0.01 0.01 | 0.00 0.00 | -1.35 -1.35", "O2 | -2.15 -2.07 1.49 | 0.00 0.00 0.01 | 0.00 0.00 | -1.39 -1.39", "O3 | 0.69 0.91 -3.20 | 0.06 -0.13 -0.20 | 0.07 0.00 | -1.33 -1.34", "O4 | -2.64 0.54 1.26 | 0.04 -0.02 -0.01 | 0.00 0.00 | -1.40 -1.41", "O5 | 0.83 -2.60 0.48 | 0.02 -0.01 0.00 | 0.00 0.00 | -1.35 -1.35", "O6 | 1.12 -1.67 -2.06 | -0.02 -0.01 0.01 | 0.00 0.00 | -1.36 -1.36", "O7 | 3.05 0.59 -1.40 | 0.06 -0.01 0.01 | 0.02 0.00 | -1.40 -1.40", "O8 | -2.13 0.55 -1.36 | -0.02 0.00 -0.01 | 0.00 0.00 | -1.41 -1.41", "Hf5 | 2.34 2.05 -2.80 | -0.10 -0.07 0.05 | 0.01 0.00 | 2.77 2.77", "O9 | 3.06 -2.01 1.48 | 0.01 -0.01 0.03 | 0.00 0.00 | -1.41 -1.41", "O10 | 3.46 -2.06 -1.15 | -0.01 0.01 0.00 | 0.00 0.00 | -1.41 -1.42", "O11 | -2.10 3.22 1.47 | -0.01 0.02 0.01 | 0.00 0.00 | -1.40 -1.40"]}, "curves_in_HSE06": {"columns": "x | Q in u½Å | the cell's energy in eV above its own minimum, of N_O–F_i(-1) | of N_O–F_i(-2). Brackets mark a point that the curve leaves out, as one charge's electrons are changing their state there or before it, and a dash one that wasn't obtained.", "points": ["-1.44 | -5.64 | 2.603 | (6.196)", "-1.06 | -4.17 | 1.404 | 4.627", "-0.70 | -2.75 | 0.605 | 3.210", "-0.34 | -1.35 | 0.144 | 2.028", "0.00 | 0.00 | 0.000 | 1.131", "0.25 | 0.98 | 0.074 | 0.640", "0.50 | 1.97 | 0.294 | 0.286", "0.75 | 2.95 | 0.654 | 0.072", "1.00 | 3.93 | 1.147 | 0.000", "1.35 | 5.30 | 2.040 | 0.143", "1.71 | 6.73 | (3.153) | 0.606", "2.08 | 8.17 | (4.057) | 1.407", "2.46 | 9.66 | – | 2.608"]}, "host_crystal": {"primitive_cell_Å": ["5.1136 0.0000 -0.0068", "0.0000 5.1816 0.0000", "-0.8647 0.0000 5.2237"], "supercell_matrix": [[-1, 2, -1], [1, 2, 1], [2, -1, -1]], "nearest_image_Å": 12.4, "means_over_directions_in_r²SCAN": {"optical_permittivity": 4.55, "static_permittivity": 17.6, "mean_longitudinal_optical_phonon_meV": 83}, "masses_of_one_band_and_valley_in_HSE06": {"electron": {"density_of_states": 1.6, "harmonic_mean": 1.3}, "hole": {"density_of_states": 3.1, "harmonic_mean": 2.7}}}, "notes_on_the_results": {"notes_with_values_in_HSE06_unless_they_name_another_method": ["N_O–F_i(-1) is never the lowest charge (a negative U), by at least 0.36 eV: 0 and -2 are equal at 2.49 eV from the valence band's edge, though their lowest states and its own aren't all on one kind of site.", "This N_O–F_i(-2) lies 0.91 eV above the lowest that was found at that charge, which lies on site 1 of O's 2 kinds (4 Hf at a mean 2.20 Å in the crystal). The level between the two charges' lowest states, which needs a change of site, is at 2.12 eV from the valence band's edge.", "In the search for starts this pair at -2 lay above its separated parts at every Fermi level, so there it isn't bound, and would last only while they can't move."]}, "run_times": ["HSE06 relaxation and search for lower electronic states in our DFT code, 4 runs (145 atoms): 29 to 40 s each on one H100.", "HSE06 in our DFT code: both charges' relaxations, the points of both curves, and the searches for lower electronic states (145 atoms): 240 s on one H100.", "HSE06 relaxation of the perfect supercell, and band edges in the primitive cell, in our DFT code (144 atoms): 19 s on one H200.", "HSE06 electron–phonon couplings with the band edges in our DFT code (145 atoms): 163 s on one H100.", "DD-r²SCAN in our DFT code: both charges' relaxations, the points of both curves, and the searches for lower electronic states (145 atoms): 330 s on one H100.", "DD-r²SCAN relaxation of the perfect supercell, and band edges in the primitive cell, in our DFT code (144 atoms): 26 s on one H200.", "HISS in our DFT code: both charges' relaxations, the points of both curves, and the searches for lower electronic states (145 atoms): 344 s on one H100.", "HISS relaxation of the perfect supercell, and band edges in the primitive cell, in our DFT code (144 atoms): 49 s on one H200.", "r²SCAN in our DFT code: both charges' relaxations, the points of both curves, and the searches for lower electronic states (145 atoms): 1,560 s on 32 vCPUs (AMD EPYC 9755).", "r²SCAN relaxation of the perfect supercell, and band edges in the primitive cell, in our DFT code (144 atoms): 21 s on 32 vCPUs (AMD EPYC)."]}